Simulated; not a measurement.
{"formula": "CsCuMnSe3", "space_group": "P2_1/m", "property": "orbital make-up of the electronic states", "method": {"name": "r²SCAN+rVV10, with Löwdin's projections of the states", "program": "our DFT code", "known_error": "In our tests on 61 crystals, our DFT code and VASP agreed within 0.05 eV on a centre and 1 point on a share nine times in ten, but another choice of orbitals often changes a share by 10 to 60% of itself, and typically moves a centre by 0.1 eV, or by 0.3 for an early metal's d and 0.7 for a metal's p."}, "notes": ["Our DFT code projects the states on free atoms' orbitals, made orthogonal by Löwdin's method, and our own script averages over energy, so counts and shares are approximate.", "A shell's centre is the mean energy of the middle 80% of its filled states, over all its element's atoms, and its marks are the means around their 10% and 90% points. Its count includes its share of the bonds, so a formally empty shell has one too.", "Energies are from the Fermi level, and states are counted down to −12 eV, or −17 for Cs 5p and Se 4p. A shell may have gaps between its marks, so its centre is a mean and needn't be a level. Weight in a distant band can pull a mark far out, and the centre too.", "Densities of states are of both spins, and are converged to about 5%, except beside narrow peaks and in dips. Those at the Fermi level are averaged over about 0.1 eV, so beside a steep edge they take in its tail.", "The empty d shell of Cs isn't projected on, though those of Ca, Sr and Ba are. So the other atoms' figures take in part of that weight, and can read up to about a fifth higher than they would beside one of those three.", "The rest of the states lies in shells that aren't named, such as most elements' outer s, or in no orbital, as between the atoms. Most metals' empty p shells aren't projected on, so their neighbours' counts and shares take in part of that weight.", "These states are calculated without spin–orbit coupling, which would split Cs 5p and Se 4p.", "The remaining notes are on the crystal's structure and ground state.", "Without a U, r²SCAN+rVV10 can turn an insulating sulfide or selenide with moments into a metal, as r²SCAN did GaV₄S₈ in our tests, though most such metals had no gap in HSE06 either.", "r²SCAN+rVV10 can give a metal moments that are too large, or that the real one lacks, and can choose the wrong order."], "caution": "The crystal's structure or ground state is in some doubt; see the notes after the results.", "structure": {"cell": {"a": 8.956, "b": 3.807, "c": 9.828, "beta": 115.5}, "sites": [["Cs", "2e", 0.2384, 0.25, 0.2686], ["Cu", "2e", 0.0719, 0.25, 0.5948], ["Mn", "2e", 0.6802, 0.25, 0.1484], ["Se", "2e", 0.1347, 0.25, 0.8607], ["Se", "2e", 0.5163, 0.25, 0.8668], ["Se", "2e", 0.773, 0.25, 0.4301]], "relaxed_in": "r²SCAN+rVV10", "starting_structure": "a calculated one from the Alexandria database"}, "values": {"filled_shells": {"Cs 5p": {"electrons_per_atom": 6.0, "centre_eV": -9.13, "lower_mark_eV": -9.7, "upper_mark_eV": -8.6}, "Cu 3d": {"electrons_per_atom": 9.7, "centre_eV": -2.48, "lower_mark_eV": -3.9, "upper_mark_eV": -1.0}, "Mn 3d": {"electrons_per_atom": 5.3, "centre_eV": -3.69, "lower_mark_eV": -4.9, "upper_mark_eV": -2.0}, "Se 4p": {"electrons_per_atom": 4.8, "centre_eV": -3.18, "lower_mark_eV": -5.3, "upper_mark_eV": -0.9}}, "states_at_the_fermi_level_per_eV_per_atom": 0.5, "mean_states_per_eV_per_atom_in_ranges_from_the_fermi_level": {"−1.5 to 0 eV": 0.6, "−0.3 to 0 eV": 0.28, "0 to 0.3 eV": 0.42, "0 to 1.5 eV": 0.37}, "shares_at_the_fermi_level_percent": {"Se 4p": 63, "Mn 3d": 20, "Cu 3d": 10, "the rest": 6}, "states_at_the_fermi_level_per_eV_per_atom_of_its_element": {"Cu 3d": 0.3, "Mn 3d": 0.61, "Se 4p": 0.63}}, "ground_state": {"method": "r²SCAN+rVV10", "program": "our DFT code", "energy_above_hull_meV_per_atom": 33, "magnetic_order": "ferromagnetic", "kind_of_order_is_decided_in_this_method": false}, "notes_on_the_results": {"notes": ["Within 1.5 eV of the Fermi level the density of states, per eV and atom and averaged over about 0.1 eV, is highest (1.17) at −1.00 eV. It stays above half of that from −1.33 to −0.68 eV. Within 1.5 eV of the Fermi level it is lowest (0.058) at +0.85 eV.", "The remaining notes are on the crystal's structure and ground state.", "The magnetic order is undecided, since the lowest states are too close to rank with confidence."]}, "run_times": {"this_property": ["Our DFT code, r²SCAN+rVV10 single point with density of states (12 atoms, 180 k-points, 1,088-point k-mesh for the density of states, spin-polarised): 4.8 min on 16 vCPUs (Intel Xeon)."]}}